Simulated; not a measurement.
{"formula": "Cu3GeO2(PO4)2", "space_group": "P2_1/m", "property": "lattice thermal conductivity", "of": {"temperature_K": 600}, "method": {"name": "the phonons' Boltzmann equation with three-phonon, four-phonon and isotope scattering but none by spins, and wave-like tunnelling between branches, on forces from r²SCAN", "program": "The DFT code, and phono3py 4.13, with our own scripts for the force constants, the four-phonon rates and the isotopes' scattering", "known_error": "In our test of r²SCAN near 300 K on 7 crystals with such strongly damped phonons, it was typically a factor of 1.4 from the measured value, and mostly too low. None of those was a metal or a magnet, or held hydrogen. Our first tests had four-phonon rates from the quartic constants alone. With this record's method, on r²SCAN's or r²SCAN+rVV10's forces from the DFT code, 68 crystals' conductivities near 300 K lay a median of 12% above their measured values, and missed them by a factor of 1.3 on average. Most of those have no molecular ion."}, "notes": ["The crystal is taken as perfectly ordered, and any mixing of its elements on one kind of site, as in a solid solution, would usually lower the conductivity, and greatly if their masses differ widely.", "The conductivity is a mean over directions, for the perfect lattice as it is at 0 K, whether or not that survives to this temperature.", "The force constants were fitted to the forces in 36 randomly displaced supercells, with Born charges found by perturbation theory with PBEsol+U, on the crystal as relaxed in that, with a U of 7 eV on Cu.", "The forces are those of the antiferromagnetic state that was calculated, at 0 K. Heat that the spins carry is left out, and so is their scattering of phonons. That scattering would lower the lattice's part, above all where the spins are disordered. In our test at 300 K, MnF₂, MnO and MnTe, and NiO and Fe₂O₃ with a U, came out at 0.7 to 1.4 times their measured conductivities, but Cr₂O₃ at 3.4 times.", "The strongest bonds set the cubic forces' share, which says little of a loosely held atom.", "The carriers' medians are weighted by the heat that each mode carries, and that of the free path needn't be the product of the other two. These medians follow whichever modes still carry the heat, so more scattering can raise them.", "Branches are counted from the lowest at each wavevector.", "The phonons' mesh has 135 wavevectors, and a listed mode's share of the heat is that of all its equivalent wavevectors together. The modes nearest Γ also stand for the longer waves that the mesh misses, so their shares, and those of the lowest frequencies, depend on the mesh. The four-phonon rates are sampled at random, so the lifetime and share of a mode that is scattered mostly that way can be far off.", "Tunnelling between branches is in the conductivity, and is left out of the shares of the heat and of the medians.", "The grains' walls are taken to scatter every phonon. The values by axis within one grain have the bulk crystal's tunnelling.", "An element's sites are numbered in the order in which the structure lists them.", "The heat capacity and the diffusivity too are the vibrations' alone.", "Wavevectors q are in the reciprocal axes of the conventional cell.", "The remaining notes are on the crystal's structure and ground state.", "r²SCAN can choose the wrong magnetic order, or give one to a crystal that really has none."], "caution": "Some of these results are doubtful; see the notes after them.", "structure": {"cell": {"a": 4.665, "b": 8.295, "c": 9.607, "beta": 104.33}, "sites": [["Cu", "2a", 0, 0, 0], ["Cu", "4f", 0.0562, 0.0656, 0.3326], ["Ge", "2e", 0.313, 0.25, 0.8235], ["P", "2e", 0.5032, 0.25, 0.1323], ["P", "2e", 0.5927, 0.25, 0.5464], ["O", "2e", 0.2967, 0.25, 0.43], ["O", "2e", 0.52, 0.25, 0.6966], ["O", "2e", 0.605, 0.25, 0.9859], ["O", "2e", 0.7947, 0.25, 0.2501], ["O", "4f", 0.1129, 0.0749, 0.8271], ["O", "4f", 0.232, 0.5984, 0.4657], ["O", "4f", 0.325, 0.0978, 0.1387]], "relaxed_in": "r²SCAN", "starting_structure": "a calculated one from the Materials Project"}, "values": {"conductivity_W_per_m_K": 1.6, "conductivity_by_axis_W_per_m_K": {"a": 1.7, "b": 1.7, "c": 1.3}, "principal_conductivities_W_per_m_K": [1.2, 1.7, 1.9], "isotopically_pure_conductivity_W_per_m_K": 1.6, "conductivity_in_100_nm_grains_W_per_m_K": 1.5, "conductivity_by_axis_within_one_100_nm_grain_W_per_m_K": {"a": 1.6, "b": 1.6, "c": 1.3}, "frequency_below_which_heat_is_carried_in_100_nm_grains_cm-1": {"50%": 69, "90%": 261}, "percent_of_heat_by_the_lowest_three_branches_in_100_nm_grains": 52, "lattice_thermal_diffusivity_mm2_per_s": 0.51, "isochoric_heat_capacity_MJ_per_m3_K": 3.23, "heat_carriers": {"median_free_path_nm": 5.6, "median_speed_km_per_s": 2.4, "median_lifetime_ps": 2.4, "percent_of_heat_capacity_that_carries_half_the_heat": 0.72}, "frequency_below_which_heat_is_carried_cm-1": {"50%": 60, "90%": 240}, "percent_of_heat_by_frequency_cm-1": {"0 to 50": 37, "50 to 100": 30, "100 to 150": 13, "150 to 200": 6, "200 to 250": 4, "250 to 300": 2, "300 to 350": 1, "350 to 400": 2, "over 400": 4}, "percent_of_heat_by_branch": {"1": 20, "2": 23, "3": 14, "4": 2, "5": 3, "6": 3, "7 to 96": 36}, "modes_that_carry_the_most_heat": [{"branch": 3, "at": "q = (1/9, 0, −1/9)", "equivalent_wavevectors": 2, "frequency_cm-1": 42, "speed_km_per_s": 5.3, "lifetime_ps": 8.0, "percent_of_heat": 5.8}, {"branch": 2, "at": "q = (1/9, 0, −1/9)", "equivalent_wavevectors": 2, "frequency_cm-1": 28, "speed_km_per_s": 3.5, "lifetime_ps": 11, "percent_of_heat": 3.6}, {"branch": 1, "at": "q = (1/9, 1/5, −1/9)", "equivalent_wavevectors": 4, "frequency_cm-1": 32, "speed_km_per_s": 2.6, "lifetime_ps": 11, "percent_of_heat": 3.5}, {"branch": 2, "at": "q = (0, 1/5, 1/3)", "equivalent_wavevectors": 4, "frequency_cm-1": 50, "speed_km_per_s": 3.2, "lifetime_ps": 5.1, "percent_of_heat": 3.2}, {"branch": 2, "at": "q = (1/9, 1/5, −1/9)", "equivalent_wavevectors": 4, "frequency_cm-1": 37, "speed_km_per_s": 3.0, "lifetime_ps": 6.8, "percent_of_heat": 3.0}, {"branch": 2, "at": "q = (0, 1/5, 0)", "equivalent_wavevectors": 2, "frequency_cm-1": 31, "speed_km_per_s": 3.9, "lifetime_ps": 7.2, "percent_of_heat": 2.8}, {"branch": 2, "at": "q = (0, 0, 1/3)", "equivalent_wavevectors": 2, "frequency_cm-1": 38, "speed_km_per_s": 3.3, "lifetime_ps": 6.0, "percent_of_heat": 2.7}, {"branch": 3, "at": "q = (0, 1/5, 0)", "equivalent_wavevectors": 2, "frequency_cm-1": 49, "speed_km_per_s": 4.8, "lifetime_ps": 4.6, "percent_of_heat": 2.7}], "heat_capacity_weighted_anharmonic_linewidth_percent_of_frequency": 4.5, "cubic_forces_at_classical_thermal_displacements_percent_of_harmonic": 21, "four_phonon_percent_of_heat_carrying_phonons_scattering": 25, "tunnelling_percent_of_conductivity": 39}, "ground_state": {"method": "r²SCAN", "program": "dft", "energy_above_hull_meV_per_atom": 17, "magnetic_order": "antiferromagnetic"}, "notes_on_the_results": {"notes": ["The isotopes' scattering is by Tamura's formula, with each atom's density of modes from our own sum over 10,416 wavevectors, in place of phono3py's widths.", "The four-phonon rates are our own sum of the golden rule. Beside the quartic constants, their amplitude has the cubic ones in second order, which cancel much of the quartic term where stiff bonds swing.", "Resonances, which the three-phonon rates already count, are subtracted from the four-phonon ones, and a rate that then falls below zero is set to zero.", "The direction of the lowest principal value lies 19° from c.", "The conductivity along c may not be converged, since the mesh of phonons has no more wavevectors along c than the coarser one that checks it.", "The conductivity would be 23% higher without four-phonon scattering, and unchanged in the relaxation-time approximation.", "Our own correction for the longest sound waves, which phono3py's mesh samples poorly, gives 9% of the conductivity.", "Tunnelling isn't calculated again for the mean values without four-phonon scattering, with one isotope of each element and in grains, but is held at 0.64 W/(m K).", "By the fitted force constants, the lowest optical mode at Γ is 63 cm⁻¹, with 93% of its kinetic energy on Cu (88% on Cu2); and the lowest mode of the waves that double the cell, at q = (1/2, 0, 1/2), is 42 cm⁻¹, with 58% of its kinetic energy on Cu (49% on Cu2) and 35% on O (19% on O2).", "At 600 K its phonons are strongly damped. Heat then also shifts their frequencies, which is left out, and can change the value by a third or more.", "A separate calculation of its harmonic spectrum, by frozen waves, found no imaginary mode at its own wavevectors.", "The remaining notes are on the crystal's structure and ground state.", "Without a U, the gap in r²SCAN of a compound with moments on an open d shell can be several times too narrow."]}, "run_times": {"this_property": ["Drawing of randomly displaced supercells: 8 s on 4 vCPUs (AMD EPYC).", "r²SCAN single point, 40 runs (spin-polarised): from 92 s (256 atoms, 2 k-points) to 8.9 min (320 atoms, 2×2×2 k-mesh) on 16 vCPUs (AMD EPYC), summing to 2.2 h.", "PBEsol+U single point, 3 runs (64 atoms, spin-polarised): from 18 s (18 k-points) to 48 s (60 k-points) on 16 vCPUs (AMD EPYC), summing to 86 s.", "PBEsol+U search for the lowest filling of the orbitals (64 atoms, 6 k-points, spin-polarised, light settings): 36 s on 16 vCPUs (AMD EPYC).", "PBEsol+U relaxation (64 atoms, 18 k-points, spin-polarised, 7 steps): 50 s on 16 vCPUs (AMD EPYC).", "PBEsol+U single point with band energies, 3 runs (64 atoms, 60 k-points, spin-polarised): from 1.7 min (bands at 10 k-points) to 3.4 min (bands at 15 k-points) on 16 vCPUs (AMD EPYC), summing to 7.0 min.", "PBEsol+U DFPT permittivity and Born charges with their ground state (64 atoms, 24 k-points, 96-point k-mesh for the field's response in a reduced basis, spin-polarised): 21 min on 32 vCPUs (AMD EPYC).", "phono3py and our own script, phonon Boltzmann transport with three-phonon scattering and randomly sampled four-phonon processes, after a fit of force constants to given forces (32 atoms, 135 three-phonon q-points): 16 min on 16 vCPUs (AMD EPYC).", "Together these used 54 vCPU-hours."]}}